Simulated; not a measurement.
{"formula": "Li8PbO6", "space_group": "R-3", "property": "point defect", "of": {"defect": "interstitial O"}, "method": {"name": "HSE06 supercell at one k-point, with the atoms held where r²SCAN left them after a search in PBEsol, and corrected for its size", "program": "VASP 6.6.1, with our DFT code for the band gap and the permittivities, and pydefect 0.10.1 for the correction"}, "notes": ["Charges from +2 to −2 were calculated, in a supercell of 90 atoms whose images lie 9.9 Å apart. There, at one mean-value k-point, away from Γ, VASP relaxed 18 defect structures with PBEsol, and then, with r²SCAN, the best at each charge that the defect held. A relaxation stops, often at its first step in the second functional, once it is predicted to gain under 4 meV more in the first or 8 meV in the second, and that gain is counted. One that runs out of steps may have up to 50 meV left. The size correction (after Kumagai and Oba) uses a static permittivity of 11.9 to 12.2 by axis.", "Each charge's spin was chosen at a k-point that splits degenerate levels, and in PBEsol unless another came close there, so a higher one may be the true one. Only its likeliest places were calculated, so a lower one may have been missed. Only the nearest neighbours are listed, so longer bonds may be left out.", "In such a compound of Pb, HSE06's gap may be too wide as well as too narrow, and the levels' depths err with it.", "The remaining notes are on the crystal's structure and ground state.", "The gap in r²SCAN is typically 20 to 30% too narrow, by our tests."], "caution": "Some of these results are doubtful; see the notes after them.", "values": {"host_band_gap_eV": 4.08, "stable_charges": [1, 0, -2], "transition_levels": [{"charges": "+1/0", "above_valence_band_eV": 0.89, "below_conduction_band_eV": 3.2}, {"charges": "0/-2", "above_valence_band_eV": 3.21, "below_conduction_band_eV": 0.87}]}, "structure": {"cell": {"a": 5.521, "c": 15.626}, "sites": [["Li", "6c", 0, 0, 0.3491], ["Li", "18f", 0.0199, 0.3712, 0.8787], ["Pb", "3a", 0, 0, 0], ["O", "18f", 0.0083, 0.3559, 0.7507]], "relaxed_in": "r²SCAN", "starting_structure": "a measured one from the Crystallography Open Database"}, "ground_state": {"method": "r²SCAN", "program": "our DFT code", "energy_above_hull_meV_per_atom": 0, "magnetic_order": "none"}, "notes_on_the_results": {"notes": ["VASP then ran HSE06 on five of the defect's structures and on the perfect cell, with the atoms held. Those are the states that were stable in r²SCAN or might become so, and the hybrid hasn't tested any other charge. The valence-band top is the perfect cell's highest level, moved by r²SCAN's step from its k-point to the true top, and the gap of 4.1 eV is HSE06's by our DFT code. These values leave out spin–orbit coupling, which widens the ground state's gap by 0.02 eV.", "As the Fermi level rises through the gap, the defect's charge goes from +1 to 0, then −2. (+1/0) lies 0.89 eV above the valence-band top and 3.20 eV below the conduction-band bottom. (0/−2) lies 3.21 eV above the valence-band top and 0.87 eV below the conduction-band bottom. It takes more than one electron at once (negative U), and there the charge −1 lies 0.52 eV higher.", "Counting from the valence-band top, the study from r²SCAN's energies, in the same gap, has (+2/+1) at 0.45 eV; (+1/0) at 1.05 eV; (0/−2) at 3.21 eV.", "At a charge of −2, it has 6 Li at 1.84 to 1.94 Å and 1 Pb at 2.27 Å. At a charge of 0, it has 1 O at 1.52 Å and 1 Li at 1.84 Å. At a charge of +1, with one unpaired electron and 79% of the atoms' spin on two O, it has 1 O at 1.40 Å.", "At a charge of +2, HSE06 leaves a force of 2.0 eV/Å, net of any in the perfect cell, on an atom of a localised state that misses being stable by 0.08 eV, so that state might gain up to some tenths of an eV by relaxing."], "on_the_method": {"known_error": "This sort of defect wasn't checked systematically, but donors' levels deeper than 0.1 eV were 0.3 eV from measured ones on average, and anion vacancies' 0.5 eV."}}, "run_times": {"this_property": ["Our DFT code, r²SCAN single point (15 atoms, 4×4×4 k-mesh): 6 s on 4 vCPUs (AMD EPYC).", "Our DFT code, HSE06 single point with band energies (15 atoms, 50 k-points, bands at 2 k-points): 29 s on 16 vCPUs (AMD EPYC).", "Our DFT code, r²SCAN single point with band energies (15 atoms, 196 k-points, bands at 4 k-points): 7 s on 4 vCPUs (AMD EPYC).", "Our DFT code, r²SCAN DFPT Γ-point phonons, permittivity and Born charges with their ground state (15 atoms, 4×4×4 k-mesh, further k-points of its own for the field's response): 15 s on 16 vCPUs (AMD EPYC).", "pydefect, finite-size charge corrections, 21 runs: 2 to 3 s each on 4 vCPUs, summing to 44 s.", "Its runs, timed or not, include those on the perfect crystal, and the semilocal search for the defect's structures."]}}